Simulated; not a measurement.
{"formula": "Ta3Se4S2", "space_group": "P3m1", "property": "relaxed structure and formation energy", "method": {"name": "r²SCAN+rVV10", "program": "dft", "known_error": "On layered crystals in our tests, it missed measured formation enthalpies by 0.08 eV per atom and volumes by 1.9% on average. Its competing phases and elements may have used any of our builds. Put on one zero, their energies agreed within 0.13 meV per atom in nine of ten, but about one magnetic run in fifty ended in another state."}, "notes": ["A learned potential took the relaxation's first steps, and DFT finished it. No distortion of lower symmetry was looked for, except any that an order of spins or orbitals brings, so the crystal may be unstable against one.", "The values with spin–orbit coupling rest on a further run, with no atom moved and the spins started along c. All the others leave it out.", "The hull is built from a list of measured and predicted phases of these elements, in the same method. Most of those were relaxed by a learned potential and then loosely by DFT, which in a few left the potential's cell as it was.", "In our tests the cohesive energies of 22 transition metals missed by 0.4 eV per atom on average, and a compound carries its elements' errors in proportion.", "The states at the Fermi level are averaged over about 0.1 eV.", "A label such as Ta1 counts that element's sites, in the structure's order.", "The formation energy is relative to bcc Ta, trigonal Se and orthorhombic S₈.", "Our list of phases has no other structure of this formula, so none was compared.", "The magnetic orders were compared without spin–orbit coupling, which is strong on Ta, and can change which is lowest.", "r²SCAN+rVV10 can give a metal moments that are too large, or that the real one lacks, and can choose the wrong order."], "caution": "Some of these results are doubtful; see the notes after them.", "values": {"formation_energy_eV_per_atom": -1.01, "energy_above_hull_meV_per_atom": 21, "cohesive_energy_eV_per_atom": 5.67, "band_gap_eV": 0.0, "states_at_fermi_level_per_eV_per_atom": 0.45, "unenhanced_sommerfeld_coefficient_mJ_per_K2_per_mol_of_atoms": 1.06, "density_g_per_cm3": 7.73, "volume_Å3_per_atom": 22.03, "magnetic_order": "ferromagnetic", "kind_of_order_is_decided_in_this_method": false, "net_moment_μB_per_formula_unit": 2.28, "formation_energy_with_spin_orbit_eV_per_atom": -1.007, "band_gap_with_spin_orbit_eV": 0.0, "states_at_fermi_level_with_spin_orbit_per_eV_per_atom": 0.49, "dimensions_of_bonding": 2, "is_polar": true, "nearest_neighbours_Å": {"Ta–S": 2.49, "Ta–Se": 2.59}, "neighbours": {"Ta1 and Ta3": "6 Se at 2.59 Å and 6 Ta at 3.41 Å [TaSe₆ trigonal prism]", "Ta2": "6 S at 2.49 Å and 6 Ta at 3.41 Å [TaS₆ trigonal prism]", "Se1, Se2, Se3 and Se4": "3 Ta at 2.59 Å", "S1 and S2": "3 Ta at 2.49 Å"}, "lowest_mixture_of_other_formulas": [{"formula": "TaSe2", "space_group": "P6_3/mmc", "share_of_atoms": 0.587, "formation_energy_eV_per_atom": -0.938, "structure_is_from": "the Materials Project"}, {"formula": "Ta27S50", "space_group": "P1", "share_of_atoms": 0.342, "formation_energy_eV_per_atom": -1.245, "structure_is_from": "the Materials Project"}, {"formula": "TaSe3", "space_group": "P2_1/m", "share_of_atoms": 0.071, "formation_energy_eV_per_atom": -0.762, "structure_is_from": "the Materials Project"}], "energy_above_that_mixture_meV_per_atom": 21}, "structure": {"cell": {"a": 3.409, "c": 19.702}, "sites": [["Ta", "1a", 0, 0, 0], ["Ta", "1a", 0, 0, 0.3467], ["Ta", "1b", "1/3", "2/3", 0.6676], ["Se", "1a", 0, 0, 0.5823], ["Se", "1a", 0, 0, 0.753], ["Se", "1b", "1/3", "2/3", 0.0853], ["Se", "1b", "1/3", "2/3", 0.9146], ["S", "1b", "1/3", "2/3", 0.269], ["S", "1b", "1/3", "2/3", 0.4245]], "relaxed_in": "r²SCAN+rVV10", "before_relaxation": {"source": "a calculated one from the Alexandria database", "space_group": "P3m1", "cell": {"a": 3.428, "c": 21.444}, "sites": [["Ta", "1a", 0, 0, 0], ["Ta", "1a", 0, 0, 0.3461], ["Ta", "1b", "1/3", "2/3", 0.6669], ["Se", "1a", 0, 0, 0.5881], ["Se", "1a", 0, 0, 0.746], ["Se", "1b", "1/3", "2/3", 0.0789], ["Se", "1b", "1/3", "2/3", 0.921], ["S", "1b", "1/3", "2/3", 0.2744], ["S", "1b", "1/3", "2/3", 0.4178]]}}, "notes_on_the_results": {"notes": ["Through their 6 Se, Ta1 and Ta3 each share edges with 6 Ta. Through its 6 S, Ta2 shares edges with 6 Ta.", "The strongest bonds, judged by their lengths, form layers, and the shortest contact between those is Se–S at 3.62 Å.", "The magnetic order is undecided, since the lowest states are too close to rank with confidence."]}, "run_times": {"relaxation_and_ground_state": ["The learned potential PET-MAD, first guess at the structure, which DFT may not use (9 atoms): 14 s on 4 vCPUs (Intel Xeon).", "r²SCAN+rVV10 single point, 2 runs (9 atoms): 14 s (288 k-points, light settings) and 21 s (98 k-points, spin-polarised) on 4 vCPUs (AMD EPYC).", "r²SCAN+rVV10 single point, 22 runs (spin-polarised, light settings): from 9 s (9 atoms, 288 k-points) to 75 s (36 atoms, 72 k-points) on 16 vCPUs (AMD EPYC), summing to 7.3 min.", "r²SCAN+rVV10 relaxation, 4 runs (spin-polarised): from 22 s (9 atoms, 450 k-points, 4 steps) to 42 s (18 atoms, 225 k-points, 5 steps) on 16 vCPUs (AMD EPYC), summing to 1.9 min.", "r²SCAN+rVV10 single point with band energies, 2 runs (9 atoms, 450 k-points, spin-polarised): 22 s (bands at 41 k-points) and 30 s (bands at 168 k-points) on 16 vCPUs (AMD EPYC).", "r²SCAN+rVV10 single point with density of states (9 atoms, 144 k-points, 1,152-point k-mesh for the density of states, spin-polarised): 22 s on 16 vCPUs (AMD EPYC).", "r²SCAN+rVV10+SOC single point with density of states (9 atoms, 144 k-points, 1,152-point k-mesh for the density of states): 54 s on 16 vCPUs (AMD EPYC).", "Together these used 3.1 vCPU-hours."]}}